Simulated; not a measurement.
{"film": "amorphous In₂O₃ (in cells of 150 atoms)", "defect": "one added H", "method": "Plane-wave PAW DFT in our DFT code, at the one k-point (¼, ¼, ¼) and at the film's own fixed lattice. r²SCAN found the structures, with the middle of a smooth cutoff at 330 eV in the searches and then at 540 eV. HSE06, DD-PBE0 and HISS are single points at those structures, at 510 eV. DD-PBE0 has 1/ε∞ = 0.238 of exact exchange, by the film's calculated ε∞, and HISS is a double range-separated hybrid. An even number of electrons was relaxed without spin, and then tested for a lower magnetic state in r²SCAN, but in the hybrids only at saddles with a narrow gap. \"HSE06, relaxed\" is no single point, but has each structure converged again in HSE06. At each charge DFT relaxed starting structures about the site, and for a full shell that stayed there a learned potential proposed more. The lowest form at the site was taken, which needn't be the lowest in the cell. Where hops were searched, it then settled, step by step, into any lower minimum that it reaches with its electrons kept, either over less than 0.2 eV or, if that minimum is no hop away, by a way no higher than its lowest hop. Values are for the settled form unless they say otherwise. H was searched throughout one sphere, of radius 3.5 Å about an O, so its forms lie at different places. At +1 it's a hydroxyl. At −1 it was searched as H⁻ on metal, and separately as a hydroxyl beside two electrons that metals trap within 4.2 Å of the H, and a level takes the lower of those in each method unless it says otherwise. That second search mostly began by drawing two metals together as the O between them made way, or by making room for a lone pair on any Sn, Sb or Ge. It had no learned potential, hops or settling, so how fast its form arises is unknown, and charge 0 wasn't started from it. A formation energy has the Fermi level at the conduction edge, counts O from ½O₂ and H from ½H₂ at rest, and has Kumagai and Oba's correction for a charge's images. A level (q/q′) is the Fermi level at which those charges tie. Levels are counted from the same method's conduction edge in the perfect cell, with its atoms at rest, so a negative one is in the gap and a positive one in the band. A hop moves an O or H by over 1.5 Å to another site, or changes what an H is bonded to. It keeps any trapped electrons at every minimum and saddle on its way, and in r²SCAN has a barrier back of at least 0.15 eV. Its barrier is r²SCAN's highest saddle over the start, with no zero-point energy or correction for images. Where it has several, those within 0.1 eV of that one were tested too, and some lower ones, as where its prefactor is large. Its rate adds the waiting time over any of them that lengthens the wait by a quarter or more in some method. An untested one may still be the slowest. A rate is along that one way, and counts no time in any minimum but the start. A hop's end may fall further. A single hop may be undone, so these aren't the activation energies of diffusion. Rates are from harmonic transition-state theory with quantum modes and no thermal expansion, times Skodje and Truhlar's tunnelling factor for a parabolic barrier. A prefactor is one saddle's rate divided by exp(−barrier/kT), so it includes the zero-point energy, which the barrier leaves out. Every method's rate has r²SCAN's prefactor, in which any other mode within 15 cm⁻¹ of zero counts as 15. A site that has no such form, as one that traps nothing, has no value. A hop is a site's lowest of its sort in r²SCAN, even where the defect would sooner ionise. A site has no value where none of that sort was converged, and may have none where its search suggests a lower one, so those that have one needn't be typical. Nor has it one in a method in which the hop is shallow, with a filled level at its start or a counted saddle over the conduction edge or within 0.3 eV of it. Two sites of a cell that give the same values, as where they lead to one form, count once. Each quantity is over the sites that have it in all the methods shown, and a method that lacks over a fifth of its sites isn't shown. Sites are grouped by the metals about the vacant site, the hydroxyl's O or the hydride, and for a level about the O that was taken out.", "film's_making": "The film is modelled by 6 cubic and periodic cells of 150 atoms, with no surface and no hydrogen of their own. They're fully oxidised (In at +3), so no cation dopes them, and they have no carriers. A learned potential cooled each from a melt, at 30 K/ps from 1,900 to 700 K, at no pressure. 6 more of this film's cells were dropped for beginning to crystallise. r²SCAN relaxed the cells to zero pressure, though a cube keeps a shear stress, mostly of 1 to 2 GPa, and aged them: it put a vacancy (neutral, and +2) or a proton at each O, or a hydride beside each metal atom, relaxed, undid that and relaxed again, and kept forms that were over 0.04 eV lower with no O–O or metal–metal bond. A wider search can still find lower ones. A sputtered or ALD film isn't made so, and its structure may differ.", "known_errors": {"levels": "A random sample of defects was repeated, across some tens of amorphous oxides of In or Sn with various other cations. At the same structures, 34 r²SCAN levels differed in VASP by 0.03 eV, and 70 formation energies by 0.05 (root mean squares; 2 and 4% of the gap). From each method's conduction edge, 136 levels lay on average 0.53 eV higher in r²SCAN than in the RPA with G₀W₀'s edge, and 0.38 higher in HSE06 (20 and 14% of G₀W₀'s gap). DD-PBE0's and HISS's differed from the RPA's by 2 and 4% of it (root mean squares), though their gaps are 19 and 23% wider. None of those was a one-electron level, or that of a hydroxyl's own search. At 16 sites in ten oxides with other cations than In, Ga and Zn, about 50% more starts were added to r²SCAN's search for a hydroxyl at −1. Fourteen kept their energy within 0.05 eV. One came out 0.09 eV higher, and one 0.74 lower, which lowers its level by about a third of r²SCAN's gap. The following tests are of the same methods in amorphous In–Ga–Zn oxides. At 34 sites r²SCAN's search was repeated with twice the effort and another seed. Of their 60 forms, 49 kept their energy within 0.05 eV. Seven came out lower, by up to 0.4 eV (about 30% of r²SCAN's gap), and four higher, by up to 0.75. Forms in five compositions were relaxed again in cells eight times as large, in r²SCAN at the lower cutoff and with no new search. Some bare vacancies then gave their electrons to the band, and fell by 0.4 to 1.5 eV (30% of r²SCAN's gap or more), so the small cell can hold forms that a film wouldn't. They were all three neutral ones whose filled level lay within 0.3 eV of the conduction edge, three of 13 from there to 0.7, and seven of nine at +1 within 0.6, but none of 13 deeper forms. With electrons kept at the defect, 39 levels moved by 0.05 eV (root mean square; 4% of that gap), and 81 formation energies by 0.06, but 20 others, in which more than five atoms move over 0.5 Å, by 0.18 (15%). Those tests were made before the hydroxyl was searched at −1. With about twice the starts its energy stayed within 0.05 eV at 17 of 24 sites, fell at six, by up to 0.3 eV (about 25% of r²SCAN's gap), and rose at one, by 0.4. A site then also starts from the whole cell's other minima, which lowered about one in eight, by a median of 0.3 eV and up to 1.2. Others may be missed by as much. In cells eight times as large, 20 forms with two electrons trapped beside one H were relaxed again too. Five of the nine whose filled level lay over r²SCAN's conduction edge or within 0.3 eV of it gave them to the band, but none of 11 deeper ones. With their electrons kept, their levels moved by 0.05 eV (root mean square; 3% of r²SCAN's gap). With the hydroxyl, 13 r²SCAN levels differed in VASP by 0.02 eV (2% of the gap), and 11 lay on average 0.57 eV over the RPA's, HSE06's 0.36 over, DD-PBE0's 0.04 under and HISS's 0.06 over (19, 12, 1 and 2% of G₀W₀'s gap). The correction for images puts its whole charge at the H, which by a model of two point charges lowers its level by about 0.02 eV.", "hops": "A random sample of defects was repeated, across some tens of amorphous oxides of In or Sn with various other cations. At the same structures, 55 r²SCAN barriers differed in VASP by 0.04 eV (root mean square; 5% of their mean). Against the RPA at the same structures, 227 barriers differed by 14% of their mean in r²SCAN, 8% in HSE06, 7% in DD-PBE0 and 18% in HISS (root mean squares). On average r²SCAN's were 7% lower, and HISS's 7% higher. The following tests are of the same methods in amorphous In–Ga–Zn oxides, and not in this film. At 34 sites r²SCAN's search was repeated with twice the effort and another seed. Of their 50 lowest barriers, 37 stayed within 0.05 eV. The rest moved by a median of 24%, and three several-fold, mostly as the defect began in another form. At the full cutoff and with opposite finite differences, 12 hops' r²SCAN prefactors moved by 0.08 of a decade (root mean square; 20%), but the harmonic approximation itself wasn't tested. Converged again in cells eight times as large, in r²SCAN at the lower cutoff, 61 barriers moved by 0.10 eV (root mean square; 12% of their mean), and most where the defect rearranges the film widely. Nine more had saddles whose filled level lay over r²SCAN's conduction edge or within 0.3 eV of it, and at least four of those ionised. Even with their electrons kept at the defect, the nine fell by 25% on average (17% in HSE06 at those structures), and two by over 75%. "}, "lab_check": {"levels": "Nothing that this method gives for defects in this film has been checked against measurements. Against six measured amorphous oxides with Sn or Mg, HSE06's gaps were on average 31% too narrow, and HISS's and DD-PBE0's 12 and 15% off (root mean squares). What follows is of the same method in oxides of In, Ga and Zn alone. We found no measured thermodynamic level or formation energy of this defect in an amorphous film, so those and their trends with composition are unchecked. r²SCAN and HSE06 make H a shallow donor in crystalline ZnO, In₂O₃ and β-Ga₂O₃, as H or muonium is observed to be, while DD-PBE0 and HISS put its (+1/−1) level 0.3 eV under β-Ga₂O₃'s conduction edge. In dense amorphous InGaZnO₄ each method makes the lowest H⁺ stabler than the lowest H⁻ up to the conduction edge, in all eight cells, and in HSE06 no neutral atom was stable at any of 58 sites, as measured carriers and muons imply. A hydroxyl beside two trapped electrons, which was searched after that check, is stabler than the cell's lowest H⁺ at the edge in one of them in DD-PBE0 and HISS, and in none in r²SCAN or HSE06. With no bar set, H⁻'s filled level there (at the 50 or so sites where it stood out from the valence band) was on average 27% shallower in HSE06 than a measured state that grows with H but may be OH's, and 3 to 6% deeper in HISS and DD-PBE0. Five of hydrogen's harmonic wavenumbers in crystalline ZnO and In₂O₃ were 5.3% from measured ones in r²SCAN (root mean square, with the stretches' anharmonicity taken out), which just misses our bar of 5%. HSE06's gap of amorphous InGaZnO₄ is 21% under measured ones, and DD-PBE0's and HISS's are 8 to 9% over.", "hops": "Nothing that this method gives for defects in this film has been checked against measurements. Against six measured amorphous oxides with Sn or Mg, HSE06's gaps were on average 31% too narrow, and HISS's and DD-PBE0's 12 and 15% off (root mean squares). What follows is of the same method in oxides of In, Ga and Zn alone. We found no measurement of single hops in a film, or of H⁻'s, so only H⁺'s long-range diffusion was tested. For H⁺ in crystalline In₂O₃, HSE06's diffusivity at 450 °C was 6 times the measured one, within our bar of 30 times, but its activation energy was 44% (0.21 eV) too high, which misses our bar of 25%. In amorphous InGaZnO₄, HSE06's diffusivity (a geometric mean of eight cells) was off from four measured ones by a factor of 12 (from the logarithms' root mean square), within the bar of 30, being about 12 times too low at 100 °C and 19 times too high at 400. Its activation energy was 54% (0.44 eV) over the slope through those four, which misses the bar of 25%, and the other methods' were 46 to 68% over. The search was widened after the first comparison, in which HSE06 had a factor of 14 and 61%. The four are from one study, by way of a later paper's figure, of films rich in H whose ratio we took to be 1:1:1, and don't lie on one line: deuterium's slope up to 200 °C is 0.89 eV, and H's from 300 °C is 1.29. In crystalline ZnO, where we set no bar as measured slopes disagree, HSE06's diffusivity at 300 °C was about 85 times two measured ones, which traps may lower. Models of films' anneals and transistors' drift that were built on like calculations have missed their tests against measurements."}, "density_g/cm³": 7.01, "sites": "18 in 6 cells, each chosen at random, apart from its cell's others", "of_which_are_in_a_lower_form_of_their_cell,_to_which_the_defect_led,_and_needn't_be_typical": 1, "mean_gap_eV": {"r²SCAN": 0.93, "HSE06": 1.87, "DD-PBE0": 2.44, "HISS": 2.8, "HSE06, relaxed": 1.94}, "sites_that_trap_no_further_electrons_in_r²SCAN,_which_alone_searched_them": 0, "other_sites_by_their_stable_charge_at_the_conduction_edge,_before_any_hop": {"r²SCAN": {"+1": 18}, "HSE06": {"+1": 18}, "DD-PBE0": {"+1": 18}, "HISS": {"+1": 18}, "HSE06, relaxed": {"+1": 15}}, "sites_whose_lowest_way_out_found_in_r²SCAN_is_to_ionise,_by_charge": {"−1": 10}, "the level (+1/−1) from the conduction edge, in eV": {"sites": 15, "mean": {"r²SCAN": 1.42, "HSE06": 1.31, "DD-PBE0": 1.05, "HISS": 1.02, "HSE06, relaxed": 1.27}, "standard_deviation": {"r²SCAN": 0.31, "HSE06": 0.31, "DD-PBE0": 0.31, "HISS": 0.29, "HSE06, relaxed": 0.32}, "least": {"r²SCAN": 0.89, "HSE06": 0.78, "DD-PBE0": 0.52, "HISS": 0.49, "HSE06, relaxed": 0.7}, "most": {"r²SCAN": 1.95, "HSE06": 1.84, "DD-PBE0": 1.58, "HISS": 1.46, "HSE06, relaxed": 1.8}, "note": "At 11 of those 15 sites it rests on a form that is shallow in r²SCAN, with a filled level over the conduction edge or within 0.3 eV of it, and half or more of such forms ionised in a larger cell of an In–Ga–Zn oxide."}, "the level (+1/−1) from the conduction edge once each charge has made the most downhill of its lowest few hops, if any, in eV": {"sites": 15, "mean": {"r²SCAN": 1.46, "HSE06": 1.35, "DD-PBE0": 1.09, "HISS": 1.05, "HSE06, relaxed": 1.3}, "standard_deviation": {"r²SCAN": 0.29, "HSE06": 0.3, "DD-PBE0": 0.3, "HISS": 0.28, "HSE06, relaxed": 0.31}, "least": {"r²SCAN": 0.89, "HSE06": 0.78, "DD-PBE0": 0.52, "HISS": 0.49, "HSE06, relaxed": 0.7}, "most": {"r²SCAN": 1.87, "HSE06": 1.79, "DD-PBE0": 1.53, "HISS": 1.45, "HSE06, relaxed": 1.75}, "note": "At 11 of those 15 sites it rests on a form that is shallow in r²SCAN, with a filled level over the conduction edge or within 0.3 eV of it, and half or more of such forms ionised in a larger cell of an In–Ga–Zn oxide."}, "the formation energy at charge +1, in eV": {"sites": 17, "mean": {"r²SCAN": -1.44, "HSE06": -1.35, "DD-PBE0": -1.09, "HISS": -1.0, "HSE06, relaxed": -1.32}, "standard_deviation": {"r²SCAN": 0.23, "HSE06": 0.26, "DD-PBE0": 0.26, "HISS": 0.3, "HSE06, relaxed": 0.26}, "least": {"r²SCAN": -1.72, "HSE06": -1.7, "DD-PBE0": -1.42, "HISS": -1.43, "HSE06, relaxed": -1.7}, "most": {"r²SCAN": -0.89, "HSE06": -0.8, "DD-PBE0": -0.53, "HISS": -0.47, "HSE06, relaxed": -0.79}}, "the formation energy at charge −1, in eV": {"sites": 16, "mean": {"r²SCAN": 1.44, "HSE06": 1.3, "DD-PBE0": 1.04, "HISS": 1.04, "HSE06, relaxed": 1.24}, "standard_deviation": {"r²SCAN": 0.67, "HSE06": 0.71, "DD-PBE0": 0.71, "HISS": 0.69, "HSE06, relaxed": 0.72}, "least": {"r²SCAN": 0.28, "HSE06": 0.13, "DD-PBE0": -0.13, "HISS": -0.11, "HSE06, relaxed": 0.03}, "most": {"r²SCAN": 2.44, "HSE06": 2.36, "DD-PBE0": 2.1, "HISS": 2.03, "HSE06, relaxed": 2.33}, "note": "At 11 of those 16 sites it rests on a form that is shallow in r²SCAN, with a filled level over the conduction edge or within 0.3 eV of it, and half or more of such forms ionised in a larger cell of an In–Ga–Zn oxide."}, "the highest filled Kohn–Sham level with over 8% on H, where that is near or over the valence edge, at charge −1, from the conduction edge, in eV": {"sites": 16, "mean": {"HSE06": -1.42, "DD-PBE0": -2.0, "HISS": -2.21, "HSE06, relaxed": -1.49}, "standard_deviation": {"HSE06": 0.19, "DD-PBE0": 0.19, "HISS": 0.21, "HSE06, relaxed": 0.18}, "least": {"HSE06": -1.77, "DD-PBE0": -2.35, "HISS": -2.56, "HSE06, relaxed": -1.84}, "most": {"HSE06": -1.14, "DD-PBE0": -1.71, "HISS": -1.87, "HSE06, relaxed": -1.17}, "note": "It leaves out any site whose level is buried in the valence band in one of these methods, and so may be too shallow."}, "the trapped electrons' Kohn–Sham level, where it's the highest filled one, at charge −1, from the conduction edge, in eV": {"sites": 16, "mean": {"r²SCAN": 0.03, "HSE06": -0.4, "DD-PBE0": -0.96, "HISS": -0.86, "HSE06, relaxed": -0.57}, "standard_deviation": {"r²SCAN": 0.21, "HSE06": 0.27, "DD-PBE0": 0.28, "HISS": 0.36, "HSE06, relaxed": 0.21}, "least": {"r²SCAN": -0.41, "HSE06": -0.94, "DD-PBE0": -1.5, "HISS": -1.5, "HSE06, relaxed": -1.04}, "most": {"r²SCAN": 0.36, "HSE06": 0.06, "DD-PBE0": -0.48, "HISS": -0.22, "HSE06, relaxed": -0.17}, "note": "It leaves out any site whose level is buried in the valence band in one of these methods, and so may be too shallow. At 15 of those 16 sites it rests on a form that is shallow in r²SCAN, with a filled level over the conduction edge or within 0.3 eV of it, and half or more of such forms ionised in a larger cell of an In–Ga–Zn oxide."}, "the level (+1/−1) from the conduction edge with H⁻ alone at −1, in eV": {"sites": 16, "mean": {"r²SCAN": 1.66, "HSE06": 1.56, "DD-PBE0": 1.3, "HISS": 1.18, "HSE06, relaxed": 1.52}, "standard_deviation": {"r²SCAN": 0.18, "HSE06": 0.19, "DD-PBE0": 0.19, "HISS": 0.22, "HSE06, relaxed": 0.19}, "least": {"r²SCAN": 1.31, "HSE06": 1.19, "DD-PBE0": 0.93, "HISS": 0.74, "HSE06, relaxed": 1.13}, "most": {"r²SCAN": 1.95, "HSE06": 1.84, "DD-PBE0": 1.58, "HISS": 1.52, "HSE06, relaxed": 1.8}}, "the formation energy at charge −1 with H⁻ alone, in eV": {"sites": 17, "mean": {"r²SCAN": 1.9, "HSE06": 1.79, "DD-PBE0": 1.53, "HISS": 1.38, "HSE06, relaxed": 1.75}, "standard_deviation": {"r²SCAN": 0.36, "HSE06": 0.38, "DD-PBE0": 0.38, "HISS": 0.44, "HSE06, relaxed": 0.38}, "least": {"r²SCAN": 1.1, "HSE06": 0.94, "DD-PBE0": 0.69, "HISS": 0.4, "HSE06, relaxed": 0.9}, "most": {"r²SCAN": 2.44, "HSE06": 2.36, "DD-PBE0": 2.1, "HISS": 2.03, "HSE06, relaxed": 2.33}}, "the energy at charge −1 of the hydroxyl beside trapped electrons, over H⁻'s, in eV": {"sites": 15, "mean": {"r²SCAN": -0.26, "HSE06": -0.35, "DD-PBE0": -0.34, "HISS": -0.18, "HSE06, relaxed": -0.37}, "standard_deviation": {"r²SCAN": 0.62, "HSE06": 0.58, "DD-PBE0": 0.58, "HISS": 0.57, "HSE06, relaxed": 0.59}, "least": {"r²SCAN": -1.18, "HSE06": -1.33, "DD-PBE0": -1.3, "HISS": -1.2, "HSE06, relaxed": -1.35}, "most": {"r²SCAN": 0.68, "HSE06": 0.49, "DD-PBE0": 0.5, "HISS": 0.62, "HSE06, relaxed": 0.5}, "note": "At 14 of those 15 sites it rests on a form that is shallow in r²SCAN, with a filled level over the conduction edge or within 0.3 eV of it, and half or more of such forms ionised in a larger cell of an In–Ga–Zn oxide."}, "the barrier of the lowest hop found at charge +1 (the proton moves to another O), in eV": {"sites": 17, "mean": {"r²SCAN": 0.73, "HSE06": 0.75, "DD-PBE0": 0.75, "HISS": 0.82, "HSE06, relaxed": 0.76}, "standard_deviation": {"r²SCAN": 0.25, "HSE06": 0.26, "DD-PBE0": 0.26, "HISS": 0.29, "HSE06, relaxed": 0.26}, "least": {"r²SCAN": 0.32, "HSE06": 0.38, "DD-PBE0": 0.38, "HISS": 0.45, "HSE06, relaxed": 0.39}, "most": {"r²SCAN": 1.18, "HSE06": 1.28, "DD-PBE0": 1.27, "HISS": 1.41, "HSE06, relaxed": 1.28}}, "log10 of the rate per second of the lowest hop found at charge +1 (the proton moves to another O), at 100 °C": {"sites": 17, "mean": {"r²SCAN": 4.6, "HSE06": 4.3, "DD-PBE0": 4.3, "HISS": 3.3, "HSE06, relaxed": 4.2}, "standard_deviation": {"r²SCAN": 3.4, "HSE06": 3.4, "DD-PBE0": 3.4, "HISS": 3.7, "HSE06, relaxed": 3.4}}, "log10 of the rate per second of the lowest hop found at charge +1 (the proton moves to another O), at 250 °C": {"sites": 17, "mean": {"r²SCAN": 7.0, "HSE06": 6.8, "DD-PBE0": 6.8, "HISS": 6.1, "HSE06, relaxed": 6.7}, "standard_deviation": {"r²SCAN": 2.4, "HSE06": 2.4, "DD-PBE0": 2.4, "HISS": 2.6, "HSE06, relaxed": 2.3}}, "log10 of the rate per second of the lowest hop found at charge +1 (the proton moves to another O), at 400 °C": {"sites": 17, "mean": {"r²SCAN": 8.3, "HSE06": 8.1, "DD-PBE0": 8.1, "HISS": 7.6, "HSE06, relaxed": 8.1}, "standard_deviation": {"r²SCAN": 1.9, "HSE06": 1.8, "DD-PBE0": 1.8, "HISS": 2.0, "HSE06, relaxed": 1.8}}, "the barrier of the lowest hop found at charge −1 (H moves among the metals), in eV": {"sites": 15, "mean": {"HSE06": 0.81, "DD-PBE0": 0.81, "HISS": 0.86, "HSE06, relaxed": 0.8}, "standard_deviation": {"HSE06": 0.29, "DD-PBE0": 0.29, "HISS": 0.35, "HSE06, relaxed": 0.29}, "least": {"HSE06": 0.28, "DD-PBE0": 0.27, "HISS": 0.31, "HSE06, relaxed": 0.28}, "most": {"HSE06": 1.31, "DD-PBE0": 1.31, "HISS": 1.44, "HSE06, relaxed": 1.32}, "note": "In r²SCAN the defect would probably ionise first at 9 of them, and the hop is shallow at 9 of them, where a larger cell would probably lower its barrier."}, "log10 of the rate per second of the lowest hop found at charge −1 (H moves among the metals), at 100 °C": {"sites": 15, "mean": {"HSE06": 2.5, "DD-PBE0": 2.5, "HISS": 1.7, "HSE06, relaxed": 2.5}, "standard_deviation": {"HSE06": 3.9, "DD-PBE0": 3.9, "HISS": 4.5, "HSE06, relaxed": 3.8}}, "log10 of the rate per second of the lowest hop found at charge −1 (H moves among the metals), at 250 °C": {"sites": 15, "mean": {"HSE06": 5.6, "DD-PBE0": 5.6, "HISS": 5.0, "HSE06, relaxed": 5.6}, "standard_deviation": {"HSE06": 2.8, "DD-PBE0": 2.8, "HISS": 3.2, "HSE06, relaxed": 2.8}}, "log10 of the rate per second of the lowest hop found at charge −1 (H moves among the metals), at 400 °C": {"sites": 15, "mean": {"HSE06": 7.3, "DD-PBE0": 7.3, "HISS": 6.8, "HSE06, relaxed": 7.3}, "standard_deviation": {"HSE06": 2.2, "DD-PBE0": 2.2, "HISS": 2.4, "HSE06, relaxed": 2.2}}}